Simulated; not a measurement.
{"formula": "ZnGaON", "space_group": "Pmc2_1", "property": "Pockels effect", "method": {"name": "r²SCAN perturbation theory for χ⁽²⁾, the Raman tensors, the Born charges and the vibrations at Γ, in a clamped cell at 0 K and at low optical frequency", "program": "The DFT code, with our own scripts for combining those by Veithen, Gonze and Ghosez's formula", "known_error": "In our tests on ten bulk crystals with gaps over 1.5 eV in r²SCAN, a main entry was typically 16% from the measured one and 0.6 to 1.3 times it, but three or four times off against films of AlN and GaN, and other entries were rougher."}, "notes": ["r is in Voigt's notation, with x, y and z along a, b and c. Symmetry gives the entries that aren't listed, and all change sign in the inverted crystal.", "Each largest value is over all polarisations of the light and directions of the field. The field's sense, which isn't given, is the one that makes r positive, and its parts' signs follow that.", "A field E changes the refractive index n by −n³rE/2.", "r²SCAN can make the gap of an oxide of Zn far too narrow and the electrons' response too large, as in our tests it made ZnO's d₃₃ three times what Zu et al. (arXiv:2304.14532) measured.", "The remaining notes are on the crystal's structure and ground state.", "The gap of an oxide of Zn, Cd, In or tetravalent Sn in r²SCAN is often half the real one."], "values": {"largest_r_pm_per_V": 2.1, "largest_n3r_pm_per_V": 23.7, "largest_n3r_over_the_permittivity_along_the_field_pm_per_V": 2.26, "of_the_largest_r": {"light_polarised": "along c", "field": "along c", "electrons_part_pm_per_V": 1.23, "ions_part_pm_per_V": 0.87, "clamped_permittivity_along_the_field": 10.5, "vibrations_that_give_most": [{"frequency_cm-1": 429, "part_pm_per_V": 0.62, "kinetic_energy": "73% on O and 15% on Ga"}, {"frequency_cm-1": 274, "part_pm_per_V": 0.34, "kinetic_energy": "51% on Ga and 45% on Zn"}, {"frequency_cm-1": 637, "part_pm_per_V": -0.19, "kinetic_energy": "82% on N and 14% on O"}]}, "r_pm_per_V": {"r33": 2.1, "r23": -0.81, "r42": -0.78, "r13": -0.22, "r51": 0.2}, "electrons_parts_pm_per_V": {"r33": 1.23, "r23": -0.34, "r42": -0.34, "r13": 0.0, "r51": 0.0}, "ions_parts_pm_per_V": {"r33": 0.87, "r23": -0.46, "r42": -0.45, "r13": -0.22, "r51": 0.2}, "refractive_indices_for_light_polarised": {"along a": 2.2, "along b": 2.217, "along c": 2.244}}, "structure": {"cell": {"a": 3.203, "b": 5.593, "c": 5.199}, "sites": [["Zn", "2a", 0, 0.1532, 0], ["Ga", "2b", 0.5, 0.329, 0.4868], ["O", "2b", 0.5, 0.3481, 0.8582], ["N", "2a", 0, 0.1821, 0.3791]], "relaxed_in": "r²SCAN", "starting_structure": "a calculated one from the Open Quantum Materials Database"}, "ground_state": {"method": "r²SCAN", "program": "dft", "energy_above_hull_meV_per_atom": 42, "magnetic_order": "none"}, "notes_on_the_results": {"notes": ["The electrons' response keeps r²SCAN's own gap, which is about 1.7 eV on its k-mesh, though a mesh can miss the band edges. The cell is clamped, as above its acoustic resonances, so the part that a piezoelectric strain adds is left out.", "The product n³r is largest for about the same light and field as r.", "The ratio of n³r to the clamped permittivity along the field is largest for about the same light and field as r.", "The remaining notes are on the crystal's structure and ground state.", "The crystal lies 42 meV per atom above another structure of this formula, one from our own calculations in space group P3m1."]}, "run_times": {"this_property": ["r²SCAN DFPT Raman tensors and χ⁽²⁾ with their ground state (8 atoms, 140 k-points, 832-point k-mesh for the density and further k-points of its own for the field's response): 3.1 min on 16 vCPUs (AMD EPYC).", "r²SCAN DFPT Γ-point phonons, permittivity and Born charges with their ground state (8 atoms, 160 k-points, further k-points of its own for the field's response): 31 s on 16 vCPUs (AMD EPYC).", "Together these used 58 vCPU-minutes."]}}